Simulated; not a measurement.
{"formula": "Cs4La3BiS8", "space_group": "R-3m", "property": "spin–orbit splittings at the band edges", "method": {"name": "r²SCAN with spin–orbit coupling", "program": "dft", "known_error": "In our tests on 11 semiconductors with no atom heavier than tellurium, r²SCAN's split-off energies were typically 5% under the measured ones (in Carrier and Wei, arXiv:cond-mat/0403409), while its gaps are usually too narrow, and its spin splittings have had only one test against measurement (Sakano et al., arXiv:1205.3005)."}, "notes": ["The bands, and so the gap, were made self-consistent with spin–orbit coupling, with no atom moved.", "The crystal has an inversion, which with time reversal keeps every level twofold, so no band's spins are split.", "Coordinates of k are in the reciprocal axes of the conventional cell.", "The remaining notes are on the crystal's structure and ground state.", "Without spin–orbit coupling, the gap in r²SCAN+rVV10 of a compound of Pb, Bi or Po can be far wider than the real one, as it is in PbTe and Bi₂Te₃.", "With spin–orbit coupling a gap in r²SCAN+rVV10 is usually too narrow, so it needn't be nearer the real one than the gap without."], "structure": {"cell": {"a": 8.545, "c": 24.095}, "sites": [["Cs", "3a", 0, 0, 0], ["Cs", "9e", 0.5, 0, 0], ["La", "9d", 0.5, 0, 0.5], ["Bi", "3b", 0, 0, 0.5], ["S", "6c", 0, 0, 0.23], ["S", "18h", 0.1647, 0.8353, 0.5633]], "relaxed_in": "r²SCAN+rVV10", "starting_structure": "a calculated one from the Alexandria database"}, "values": {"r²SCAN_gap_without_the_coupling_eV": 2.69, "r²SCAN_gap_with_the_coupling_eV": 2.41, "valence_top_at": "zone-boundary point k = (0.5, 0, 0.5)", "conduction_bottom_at": "zone-boundary point k = (0, 0, 1.5)", "valence_spin_splitting_meV": 0, "valence_spin_splitting_coefficient_α_eV_Å": 0, "conduction_spin_splitting_meV": 0, "conduction_spin_splitting_coefficient_α_eV_Å": 0}, "ground_state": {"method": "r²SCAN+rVV10", "program": "dft", "energy_above_hull_meV_per_atom": 2, "magnetic_order": "none"}, "notes_on_the_results": {"notes": ["Without the coupling, the conduction edge at Γ has three levels within 173 meV. With it, the second pair of levels there lies 2.8 meV higher than the first, and the third 40 meV higher. The closest fit to one threefold level has a split-off energy of 1.7 meV. That doesn't count as a value, since they may be unrelated f levels of La.", "Without the coupling, the valence edge isn't a threefold level that lies clear of the other bands, so it gets no split-off energy."]}, "run_times": {"this_property": ["r²SCAN single point, 2 runs (16 atoms): 13 s (25 k-points) and 38 s (108 k-points) on 4 vCPUs (Intel Xeon).", "r²SCAN single point with band energies (16 atoms, 25 k-points, bands at 29 k-points): 13 s on 16 vCPUs (Intel Xeon).", "r²SCAN single point with band energies (16 atoms, 25 k-points, bands at 17 k-points): 37 s on 4 vCPUs (Intel Xeon).", "r²SCAN+SOC single point with band energies (16 atoms, 25 k-points, with a search for the band edges over many further k-points): 31 s on 16 vCPUs (Intel Xeon).", "Together these used 18 vCPU-minutes."]}}